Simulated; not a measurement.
{"formula": "Rb2CuAuI6", "space_group": "C2/m", "property": "Bader charges", "method": {"name": "r²SCAN+rVV10, with Bader's analysis of the density", "program": "our DFT code", "known_error": "In our tests on over 100 crystals, our DFT code's and VASP's mean charges of an element differed by 0.01 e in the median, and by about 0.3 e at most, in perchlorates, where our DFT code's match a calculation with all the electrons."}, "notes": ["Sites are numbered by element in the order of the structure's list, and are given only where an element's atoms differ by 0.05 e or more.", "A Bader charge is not an oxidation state: in a salt it's usually smaller, and in an alloy it also counts how the atoms share the space.", "Our own script averages the atoms' charges, and gives any maximum of the density on a bond between two like atoms of a non-metal or metalloid to those atoms.", "The values leave out spin–orbit coupling.", "The remaining notes are on the crystal's structure and ground state.", "r²SCAN binds monovalent Cu in halides too weakly against divalent Cu and the metal, by 0.3 to 0.5 eV for each Cu atom in our tests against measurement. So it makes the real CuCl, CuBr and CuI unstable, and halides with less Cu too stable.", "r²SCAN+rVV10 puts Cu's and Ag's filled d levels too high, so such a compound's gap is typically 1 to 2 eV too narrow, and can close."], "structure": {"cell": {"a": 13.433, "b": 7.91, "c": 8.331, "beta": 120.15}, "sites": [["Rb", "4i", 0.2311, 0, 0.7292], ["Cu", "2a", 0, 0, 0], ["Au", "2d", 0, 0.5, 0.5], ["I", "4i", 0.2121, 0, 0.1513], ["I", "8j", 0.0347, 0.2619, 0.3037]], "relaxed_in": "r²SCAN+rVV10", "starting_structure": "a calculated one, made by putting other elements into a structure from the Materials Project or the Crystallography Open Database and relaxing it with the learned potential PET-OMat"}, "values": {"mean_charges_e": {"Rb": 0.85, "Cu": 0.42, "Au": 0.12, "I": -0.37}, "charges_of_unlike_sites_e": {"I1": -0.49, "I2": -0.31}, "mean_basin_volumes_Å3": {"Rb": 31.0, "Cu": 15.6, "Au": 22.9, "I": 46.8}}, "ground_state": {"method": "r²SCAN+rVV10", "program": "our DFT code", "energy_above_hull_meV_per_atom": 12, "magnetic_order": "none"}, "run_times": {"this_property": ["Our DFT code, r²SCAN+rVV10 single point with Bader charges (10 atoms, 5×5×5 k-mesh): 18 s on 16 vCPUs (Intel Xeon)."]}}